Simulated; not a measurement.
{"formula": "BaSn3Te4", "space_group": "Cmmm", "property": "Seebeck coefficient against doping and temperature", "of": {"carriers": "holes"}, "method": {"name": "Boltzmann equation at a constant relaxation time, on r²SCAN's bands with spin–orbit coupling and without rVV10", "program": "The DFT code and BoltzTraP2 26.3.1", "known_error": "In our tests on 18 doped crystals with gaps under 1 eV in r²SCAN, it missed 76 measured coefficients by 24 μV/K in the median, and nine in ten by under 100."}, "notes": ["BoltzTraP2 interpolated the bands from 279 k-points that symmetry leaves distinct, and misses further points near the edges by about 6 meV.", "Each mass is that of one parabolic band with as many holes and the same conductivity or Seebeck coefficient. Those are of the holes alone, and count the undoped crystal's own among them.", "The values without an axis are for grains of all orientations side by side.", "While one sign of carrier conducts, the coefficient depends on how the relaxation time changes with energy, and not on its length. The second set of values has scattering in proportion to the density of states, which in doped crystals missed measurements by more, nearly always falling short, and sometimes had the wrong sign.", "Doping only moves the Fermi level in the static crystal's bands, which is crude at 10²¹ per cm³. Phonon drag and polarons are left out, and whether the crystal can be so doped or so heated isn't calculated.", "The remaining notes are on the crystal's structure and ground state.", "The ground state's two gaps alone don't show whether spin–orbit coupling has inverted the bands.", "With spin–orbit coupling a gap in r²SCAN+rVV10 is usually too narrow, unless the bands are inverted, so it needn't be nearer the real one than the gap without."], "caution": "Some of these results are doubtful; see the notes after them.", "structure": {"cell": {"a": 9.276, "b": 13.056, "c": 4.595}, "sites": [["Ba", "2a", 0, 0, 0], ["Sn", "2b", 0.5, 0, 0], ["Sn", "4f", 0.25, 0.25, 0.5], ["Te", "4h", 0.2671, 0, 0.5], ["Te", "4i", 0, 0.2589, 0]], "relaxed_in": "r²SCAN+rVV10", "starting_structure": "a calculated one from the Alexandria database"}, "values": {"net_doping_per_cm3": [1e+18, 1e+19, 1e+20, 1e+21], "seebeck_coefficient_microvolt_per_K": {"300 K": [198, 97, 103, 52], "600 K": [292, 245, 180, 88], "900 K": [-3, 259, 242, 117]}, "seebeck_coefficient_with_scattering_by_density_of_states_microvolt_per_K": {"300 K": [101, 14, -54, -20], "600 K": [178, 72, -29, -53], "900 K": [38, 110, 25, -60]}, "seebeck_coefficient_by_axis_microvolt_per_K": {"a": {"300 K": [225, 109, 105, 53], "600 K": [289, 265, 186, 94], "900 K": [-24, 260, 252, 124]}, "b": {"300 K": [191, 89, 107, 63], "600 K": [258, 239, 191, 98], "900 K": [-78, 223, 252, 125]}, "c": {"300 K": [188, 92, 100, 45], "600 K": [312, 234, 170, 77], "900 K": [75, 280, 229, 105]}}, "conductivity_over_relaxation_time_1e18_per_ohm_m_s": {"300 K": [0.35, 2.6, 13, 67], "600 K": [0.26, 1.7, 10, 55], "900 K": [0.85, 1.2, 7.4, 44]}, "conductivity_over_relaxation_time_by_axis_1e18_per_ohm_m_s": {"a": {"300 K": [0.25, 2.3, 14, 68], "600 K": [0.23, 1.6, 11, 57], "900 K": [0.88, 1.2, 7.6, 47]}, "b": {"300 K": [0.27, 1.8, 8.4, 54], "600 K": [0.2, 1.2, 7.1, 43], "900 K": [0.74, 0.93, 5.4, 34]}, "c": {"300 K": [0.54, 3.5, 18, 79], "600 K": [0.36, 2.4, 14, 64], "900 K": [0.92, 1.5, 9.4, 51]}}, "undoped_seebeck_coefficient_microvolt_per_K": {"300 K": 84, "600 K": 33, "900 K": -51}, "undoped_seebeck_coefficient_with_scattering_by_density_of_states_microvolt_per_K": {"300 K": 200, "600 K": 95, "900 K": 20}, "undoped_seebeck_coefficient_by_axis_microvolt_per_K": {"a": {"300 K": -113, "600 K": -27, "900 K": -71}, "b": {"300 K": 31, "600 K": -39, "900 K": -123}, "c": {"300 K": 265, "600 K": 136, "900 K": 28}}, "undoped_conductivity_over_relaxation_time_1e18_per_ohm_m_s": {"300 K": 0.0046, "600 K": 0.16, "900 K": 0.86}, "undoped_conductivity_over_relaxation_time_by_axis_1e18_per_ohm_m_s": {"a": {"300 K": 0.0042, "600 K": 0.16, "900 K": 0.91}, "b": {"300 K": 0.0039, "600 K": 0.13, "900 K": 0.76}, "c": {"300 K": 0.0057, "600 K": 0.18, "900 K": 0.91}}, "undoped_carriers_of_each_sign_per_cm3": {"300 K": 7000000000000000.0, "600 K": 4e+17, "900 K": 3.6e+18}, "fermi_level_below_the_valence_band_top_eV": {"300 K": [0.03, 0.14, 0.28, 0.42], "600 K": [-0.05, 0.07, 0.22, 0.4], "900 K": [-0.12, -0.04, 0.14, 0.36]}, "conductivity_mass_in_electron_masses": {"300 K": [0.08, 0.11, 0.21, 0.42], "600 K": [0.14, 0.16, 0.27, 0.52], "900 K": [0.29, 0.3, 0.38, 0.64]}, "seebeck_mass_in_electron_masses": {"300 K": [0.094, 0.16, 0.81, 1.8], "600 K": [0.23, 0.33, 0.87, 1.6], "900 K": [0.64, 0.69, 1.0, 1.5]}, "highest_power_factor_over_relaxation_time_1e10_W_per_m_K2_s": {"300 K": 24, "600 K": 52, "900 K": 67}, "doping_at_that_power_factor_per_cm3": {"300 K": 4e+20, "600 K": 4e+20, "900 K": 5e+20}, "seebeck_coefficient_at_that_power_factor_microvolt_per_K": {"300 K": 80, "600 K": 128, "900 K": 153}, "with_a_coefficient_of_at_least_100_microvolt_per_K": {"highest_power_factor_over_relaxation_time_1e10_W_per_m_K2_s": {"300 K": 18}, "doping_at_that_power_factor_per_cm3": {"300 K": 1e+20}, "seebeck_coefficient_at_that_power_factor_microvolt_per_K": {"300 K": 100}}, "gap_of_these_bands_eV": 0.24}, "ground_state": {"method": "r²SCAN+rVV10", "program": "dft", "energy_above_hull_meV_per_atom": 63, "magnetic_order": "none"}, "notes_on_the_results": {"notes": ["The undoped crystal's own electrons and holes change the coefficient by 10 μV/K or more up to 10¹⁸ per cm³ at 600 K and up to 10¹⁹ at 900 K, and the second set's often at heavier doping and lower temperature too. Those values, of which some even have their sign reversed, hang on the gap, and on giving electrons and holes the same relaxation time. r²SCAN usually makes a gap too narrow. HSE06 gives these bands a gap of 0.41 eV.", "The bands have a gap of 0.24 eV, against a gap of 0.46 eV without spin–orbit coupling.", "Within 0.3 eV of their top, the valence bands have maxima at Γ (one valley), at the zone-boundary point k = (0, 1, 0.5) (one valley, 0.07 eV lower), at the zone-boundary point k = (0.5, 0.5, 0) (2 valleys, 0.25 eV lower) and at the zone-boundary point k = (0, 1, 0) (one valley, 0.26 eV lower). Here k is in the reciprocal axes of the conventional cell. Valleys with a barrier of under 15 meV between them count as one.", "The undoped values hang on the gap, and the coefficient above all on the assumption that electrons and holes have the same relaxation time. At 900 K the two sets disagree even in its sign, so the bands alone don't settle it. At 300 K they hold only for a perfect crystal, since a real one's defects can outnumber so few carriers.", "The highest power factor is sought among the dopings of 10¹⁷ to 10²¹ per cm³ that give the coefficient the carriers' own sign, and leave the Fermi level within 0.5 eV of the gap. At 300 K its coefficient is under 100 μV/K in size, so the carriers' own conduction of heat would leave a poor thermoelectric.", "The remaining notes are on the crystal's structure and ground state.", "In r²SCAN+rVV10, a gap as narrow as this crystal's is often half the real one, or less."]}, "run_times": {"this_property": ["r²SCAN single point, 2 runs (8 atoms): 8 s (32 k-points) and 19 s (128 k-points) on 4 vCPUs (AMD EPYC).", "r²SCAN single point with band energies (8 atoms, 105 k-points, bands at 86 k-points): 10 s on 16 vCPUs (AMD EPYC).", "r²SCAN single point with band energies (8 atoms, 105 k-points, bands at 8 k-points): 13 s on 4 vCPUs (AMD EPYC).", "r²SCAN+SOC single point with band energies, 4 runs (8 atoms, 80 k-points): from 15 s (bands at 33 k-points) to 65 s (bands at 126 k-points) on 16 vCPUs (Intel Xeon), summing to 2.4 min.", "BoltzTraP2, band interpolation and Boltzmann transport (8 atoms, 6 bands, 279 irreducible k-points): 7 s on 4 vCPUs (AMD EPYC).", "BoltzTraP2, band interpolation and search for valleys (8 atoms, 6 bands, 279 irreducible k-points): 5 s on 4 vCPUs (AMD EPYC).", "Together these used 45 vCPU-minutes."]}}